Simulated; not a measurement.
{"formula": "BaRhSn", "space_group": "P4/nmm", "property": "Bader charges", "method": {"name": "r²SCAN, with Bader's analysis of the density", "program": "our DFT code", "known_error": "In our tests on over 100 crystals, our DFT code's and VASP's mean charges of an element differed by 0.01 e in the median, and by about 0.3 e at most, in perchlorates, where our DFT code's match a calculation with all the electrons."}, "notes": ["A Bader charge is not an oxidation state: in a salt it's usually smaller, and in an alloy it also counts how the atoms share the space.", "Our own script averages the atoms' charges, and gives any maximum of the density on a bond between two like atoms of a non-metal or metalloid to those atoms.", "Electrons between the atoms, as in an electride, count as an atom's unless the density has a maximum there.", "The values leave out spin–orbit coupling."], "structure": {"origin_choice": 2, "cell": {"a": 4.594, "c": 8.283}, "sites": [["Ba", "2c", 0.25, 0.25, 0.3116], ["Rh", "2a", 0.75, 0.25, 0], ["Sn", "2c", 0.25, 0.25, 0.8358]], "relaxed_in": "r²SCAN", "starting_structure": "a calculated one from the Alexandria database"}, "values": {"mean_charges_e": {"Ba": 1.11, "Rh": -0.79, "Sn": -0.32}, "mean_basin_volumes_Å3": {"Ba": 33.1, "Rh": 22.1, "Sn": 32.2}}, "ground_state": {"method": "r²SCAN", "program": "our DFT code", "energy_above_hull_meV_per_atom": 32, "magnetic_order": "none"}, "notes_on_the_results": {"notes": ["The remaining notes are on the crystal's structure and ground state.", "The crystal lies 32 meV per atom above another structure of this formula, one from OQMD in space group P2_1/c."]}, "run_times": {"this_property": ["Our DFT code, r²SCAN single point with Bader charges (6 atoms, 486 k-points): 21 s on 4 vCPUs (Intel Xeon)."]}}